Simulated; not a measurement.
{"formula": "C28H24O4S4", "space_group": "P-1", "property": "effective masses", "method": {"name": "r²SCAN+rVV10 without spin–orbit coupling or phonons, as the bare bands' conductivity masses, averaged over each edge's carriers at 300 K", "program": "The DFT code and BoltzTraP2 26.3.1"}, "notes": ["A carrier's mass is the harmonic mean over directions.", "The distance to the next band is the least at one k-point, among the states within 0.1 eV of the edge.", "Values are capped at 50 mₑ. A heavier mass is only rough, and the interpolation's noise can make it far too light.", "Coordinates of k are in the reciprocal axes of the conventional cell.", "The remaining notes are on the crystal's structure and ground state.", "In a crystal of molecules, the gap in r²SCAN+rVV10 was typically 35 to 45% narrower than by G₀W₀ in our tests."], "structure": {"cell": {"a": 8.851, "b": 8.815, "c": 9.764, "alpha": 65.81, "beta": 74.03, "gamma": 63.38}, "sites": [["C", "2i", 0.0247, 0.2083, 0.2498], ["C", "2i", 0.0455, 0.2735, 0.0932], ["C", "2i", 0.0654, 0.7165, 0.991], ["C", "2i", 0.1104, 0.8448, 0.675], ["C", "2i", 0.1583, 0.5893, 0.4165], ["C", "2i", 0.1749, 0.5473, 0.2885], ["C", "2i", 0.2049, 0.7652, 0.9154], ["C", "2i", 0.2258, 0.8297, 0.7573], ["C", "2i", 0.2817, 0.887, 0.0505], ["C", "2i", 0.281, 0.4883, 0.5165], ["C", "2i", 0.3191, 0.4033, 0.2581], ["C", "2i", 0.4215, 0.8322, 0.1414], ["C", "2i", 0.4201, 0.3421, 0.4898], ["C", "2i", 0.4393, 0.2985, 0.3625], ["H", "2i", 0.0467, 0.7023, 0.4367], ["H", "2i", 0.1133, 0.2015, 0.3121], ["H", "2i", 0.1489, 0.3185, 0.0346], ["H", "2i", 0.1307, 0.8949, 0.5527], ["H", "2i", 0.1584, 0.9061, 0.1196], ["H", "2i", 0.2709, 1.0102, 0.9537], ["H", "2i", 0.2666, 0.5223, 0.6153], ["H", "2i", 0.393, 0.9361, 0.1887], ["H", "2i", 0.4328, 0.7056, 0.2336], ["H", "2i", 0.4557, 0.2996, 0.1072], ["H", "2i", 0.4563, 0.1848, 0.9288], ["H", "2i", 0.4851, 0.7417, 0.4318], ["O", "2i", 0.3247, 0.7431, 0.9931], ["O", "2i", 0.3352, 0.3689, 0.1319], ["S", "2i", -0.0021, 0.6639, 0.186], ["S", "2i", 0.3949, 0.9035, 0.6588]], "relaxed_in": "r²SCAN+rVV10", "starting_structure": "a measured one from the Crystallography Open Database"}, "values": {"electron_mass_mₑ": 5.8, "electron_masses_by_direction_mₑ": {"at 21° from [10−1]": 3.4, "at 12° from [1−11]": 6.9, "at 16° from b": 13}, "electron_density_of_states_mass_mₑ": 6.7, "effective_density_of_conduction_states_at_300_K_per_cm3": 4.4e+20, "conduction_bottom_at": "near k = (0.07, 0.27, 0.43)", "distance_to_the_next_conduction_band_eV": 0.04, "hole_mass_mₑ": 4.8, "hole_masses_by_direction_mₑ": {"at 8° from [101]": 2.5, "at 14° from [10−1]": 4.9, "normal to the ac plane": "over 50"}, "hole_density_of_states_mass_mₑ": 6.2, "effective_density_of_valence_states_at_300_K_per_cm3": 3.9e+20, "valence_top_at": "zone-boundary point k = (0, 0.5, 0.5)", "distance_to_the_next_valence_band_eV": 0.05}, "ground_state": {"method": "r²SCAN+rVV10", "program": "dft", "energy_above_hull_meV_per_atom": 205, "magnetic_order": "none"}, "notes_on_the_results": {"notes": ["The valence band comes within 0.02 eV of its top at a point near k = (0.07, 0.27, 0.43) too.", "Holes, whose edge lies at the zone-boundary point k = (0, 0.5, 0.5): 2.47 mₑ at 8° from [101], 4.86 at 14° from [10−1] and 85 normal to the ac plane, with a harmonic mean of 4.82. Their band comes within 0.02 eV of that edge at a point near k = (0.07, 0.27, 0.43), where the gap counts as direct. Their density-of-states mass, with all bands and valleys, is 6.21 mₑ. At the edge's own wavevector, the next band lies 0.28 eV lower. Among the states within 0.1 eV of the edge, that vertical distance falls to about 0.05 eV.", "The remaining notes are on the crystal's structure and ground state.", "Its volume ends 7% smaller than in the measured structure from which it began. The calculation leaves out thermal and zero-point expansion."], "on_the_method": {"known_error": "We have no test on crystals of molecules or on bands as narrow as its electrons' and holes', whose masses depend strongly on the functional, and whose real carriers often hop as small polarons."}}, "run_times": {"this_property": ["r²SCAN+rVV10 single point with band energies, 6 runs (60 atoms, 18 k-points): from 12 s (bands at 2 k-points) to 75 s (bands at 320 k-points) on 16 vCPUs, summing to 3.4 min.", "BoltzTraP2, band interpolation and Boltzmann transport (60 atoms, 7 bands, 401 irreducible k-points): 8 s on 4 vCPUs (AMD EPYC).", "Together these used 55 vCPU-minutes."]}}